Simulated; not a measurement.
{"formula": "MgAl2O4", "space_group": "Pnma", "property": "surface energy and band edges", "of": {"face": "(0 0 1)", "termination": "O, with O at 0.47 Å and Mg at 0.63 Å beneath it as cut"}, "method": {"name": "r²SCAN on a slab, with HSE06 for the band edges that are marked so", "program": "dft", "known_error": "In our tests on ten faces, ionisation energies were on average 0.4 eV off in HSE06 and 0.8 in r²SCAN, and up to 1.1 and 1.7 too low (MgO), and seven faces' affinities 0.3 and 0.4 eV off on average, and up to 0.9 and 1.2; the surface energy is untested."}, "notes": ["The band edges are the crystal's own, and leave out the face's states in the gap.", "The cut breaks 24.9 Mg–O (2.29 to 2.30 Å) and 8.3 Al–O (1.85 Å) bonds per nm², for the two new faces together.", "The slab is bare and stoichiometric. A learned potential (PET-OMat) chose its cut and starting positions, from which r²SCAN relaxed it, with its middle held. A reconstruction may have been missed.", "The remaining notes are on the crystal's structure and ground state.", "The measured crystal that matches it was made under high pressure, and may be only metastable at normal pressure.", "A real form can lie above another if it is made at high pressure or temperature. DFT can also misrank two forms, as r²SCAN puts rutile above anatase, and hcp Co above bcc.", "The gap in r²SCAN is typically 20 to 30% too narrow, by our tests."], "caution": "Some of these results are doubtful; see the notes after them.", "values": {"surface_energy_J_per_m2": 1.22, "ionisation_energy_eV": 7.68, "electron_affinity_eV": 1.44, "ionisation_energy_hse06_eV": 8.42, "electron_affinity_hse06_eV": 1.28, "gap_at_face_eV": 5.27, "filled_surface_states_above_valence_top_eV": 0.45, "empty_surface_states_below_conduction_bottom_eV": 0.52, "tensile_surface_stress_averaged_over_directions_N_per_m": 3.5, "outer_atoms_move_out_from_slab_middle_A": {"O": -0.18}}, "measured": ["Measured on MgAl2O4 (spinel, Fd-3m): mean surface energy 1.8 J/m² (surface enthalpy, derived indirectly, oxide melt solution calorimetry).", "Measured on MgAl2O4 (spinel, Fd-3m): mean surface energy 1.8 J/m² (surface enthalpy, average over faces, derived indirectly, oxide melt solution calorimetry)."], "structure": {"cell": {"a": 8.661, "b": 2.784, "c": 9.932}, "sites": [["Mg", "4c", 0.2451, 0.25, 0.1524], ["Al", "4c", 0.0585, 0.25, 0.3834], ["Al", "4c", 0.0868, 0.25, 0.8967], ["O", "4c", 0.0883, 0.25, 0.5706], ["O", "4c", 0.2992, 0.25, 0.8315], ["O", "4c", 0.3799, 0.25, 0.5292], ["O", "4c", 0.4638, 0.25, 0.2838]], "relaxed_in": "r²SCAN", "starting_structure": "a measured one from the Crystallography Open Database", "slab": {"atoms": 84, "thickness_A": 29.8, "surface_cell": {"a": 2.78, "b": 8.66, "gamma": 90.0}}}, "ground_state": {"method": "r²SCAN", "program": "dft", "energy_above_hull_meV_per_atom": 90, "magnetic_order": "none"}, "notes_on_the_results": {"notes": ["Relaxing moves O atoms by up to 1.3 Å, so the values are of a face that has rearranged, and may no longer end as it was cut.", "The gap is wider than any in our tests, so the band edges may be off by more than in those.", "The remaining notes are on the crystal's structure and ground state.", "The crystal lies 90 meV per atom above another structure of this formula, a measured one (COD 9005807) in space group Fd-3m."]}, "run_times": {"this_property": ["The learned potential PET-OMat, first guess at the structure, which DFT may not use (28 atoms): 12 s on 4 vCPUs (Intel Xeon).", "The learned potential PET-OMat, screening and relaxations of candidate slabs, 4 runs: from 3.4 min (at most 128 atoms, 1 face) to 9.5 min (at most 128 atoms, 12 faces) on 16 vCPUs, summing to 23 min.", "r²SCAN relaxation in a fixed cell, 6 runs (cell with vacuum): from 23 s (84 atoms, 6 k-points, 5 steps) to 74 s (168 atoms, 6 k-points, 6 steps) on 16 vCPUs (AMD EPYC), summing to 4.8 min.", "r²SCAN single point, 10 runs: from 11 s (56 atoms, 36 k-points) to 82 s (168 atoms, 12 k-points, cell with vacuum) on 16 vCPUs (AMD EPYC), summing to 5.5 min.", "r²SCAN single point, 2 runs (28 atoms): 10 s (72 k-points) and 11 s (56 k-points) on 4 vCPUs (AMD EPYC).", "r²SCAN single point with band energies, 3 runs (cell with vacuum): from 94 s (140 atoms, 8 k-points, bands at 19 k-points) to 3.1 min (168 atoms, 12 k-points, bands at 22 k-points) on 16 vCPUs (AMD EPYC), summing to 6.7 min.", "r²SCAN single point with band energies, 2 runs (28 atoms, bands at 1 k-point): 8 s (24 k-points) and 9 s (32 k-points) on 4 vCPUs (AMD EPYC).", "HSE06 single point (28 atoms, 24 k-points): 16 s on 16 vCPUs (AMD EPYC).", "HSE06 single point, 2 runs (cell with vacuum): 6.0 min (56 atoms, 10 k-points) and 22 min (84 atoms, 5 k-points) on 16 vCPUs (AMD EPYC).", "HSE06 single point, unfinished (112 atoms, 6 k-points, cell with vacuum): 7.5 h on 16 vCPUs (AMD EPYC).", "Together these used 138 vCPU-hours.", "These runs were for 3 cuts of its faces together."]}}